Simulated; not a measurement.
{"formula": "Hf2ON2", "space_group": "P1", "property": "spin–orbit splittings at the band edges", "method": {"name": "r²SCAN with spin–orbit coupling", "program": "dft", "known_error": "In our tests on 11 semiconductors with no atom heavier than tellurium, r²SCAN's split-off energies were typically 5% under the measured ones (in Carrier and Wei, arXiv:cond-mat/0403409), while its gaps are usually too narrow, and its spin splittings have had only one test against measurement (Sakano et al., arXiv:1205.3005)."}, "notes": ["The bands, and so the gap, were made self-consistent with spin–orbit coupling, with no atom moved.", "Coordinates of k are in the reciprocal axes of the conventional cell.", "The remaining notes are on the crystal's structure and ground state.", "The gap in r²SCAN is typically 20 to 30% too narrow, by our tests."], "values": {"r²SCAN_gap_without_the_coupling_eV": 2.42, "r²SCAN_gap_with_the_coupling_eV": 2.41, "valence_top_at": "near k = (−0.42, 0.42, 0.33)", "conduction_bottom_at": "Γ", "valence_spin_splitting_meV": 15, "conduction_spin_splitting_meV": 0, "conduction_spin_splitting_coefficient_α_eV_Å": "under 0.05"}, "structure": {"cell": {"a": 8.685, "b": 8.699, "c": 8.708, "alpha": 109.26, "beta": 109.55, "gamma": 109.38}, "sites": [["Hf", "1a", 0, 0, 0], ["Hf", "1a", 0.0005, 0.4914, 0.5006], ["Hf", "1a", 0.033, 0.7425, 0.2722], ["Hf", "1a", 0.2121, 0.4555, 0.2378], ["Hf", "1a", 0.2409, 0.28, 0.5173], ["Hf", "1a", 0.2476, 0.7727, 0.0282], ["Hf", "1a", 0.2792, 0.0222, 0.7332], ["Hf", "1a", 0.4701, 0.24, 0.215], ["Hf", "1a", 0.4953, 0.4992, 0.9863], ["Hf", "1a", 0.5015, 0.9807, 0.4815], ["Hf", "1a", 0.5288, 0.7482, 0.7749], ["Hf", "1a", 0.7139, 0.9552, 0.2392], ["Hf", "1a", 0.7484, 0.1984, 0.9531], ["Hf", "1a", 0.7577, 0.71, 0.4509], ["Hf", "1a", 0.7918, 0.5296, 0.7413], ["Hf", "1a", 0.9724, 0.239, 0.7038], ["O", "1a", 0.2279, 0.9829, 0.9405], ["O", "1a", 0.2582, 0.0243, 0.4735], ["O", "1a", 0.458, 0.4986, 0.2178], ["O", "1a", 0.5393, 0.4817, 0.7556], ["O", "1a", 0.5496, 0.2674, 0.0106], ["O", "1a", 0.7172, 0.267, 0.7254], ["O", "1a", 0.757, 0.7613, 0.7171], ["O", "1a", 0.948, 0.4577, 0.2131], ["N", "1a", 0.0064, 0.2331, 0.9562], ["N", "1a", 0.0364, 0.7678, 0.5366], ["N", "1a", 0.041, 0.5215, 0.761], ["N", "1a", 0.2316, 0.2512, 0.7604], ["N", "1a", 0.2412, 0.2148, 0.2609], ["N", "1a", 0.2726, 0.5365, 0.5215], ["N", "1a", 0.2728, 0.7173, 0.2535], ["N", "1a", 0.4487, 0.7128, 0.9706], ["N", "1a", 0.4888, 0.9537, 0.7193], ["N", "1a", 0.5077, 0.0345, 0.2602], ["N", "1a", 0.7235, 0.4512, 0.4568], ["N", "1a", 0.738, 0.9563, 0.5068], ["N", "1a", 0.7666, 0.7216, 0.213], ["N", "1a", 0.7727, 0.004, 0.0336], ["N", "1a", 0.9649, 0.2179, 0.4389], ["N", "1a", 0.9876, 0.7561, 0.0223]], "relaxed_in": "r²SCAN", "starting_structure": "a calculated one from the Materials Project"}, "ground_state": {"method": "r²SCAN", "program": "dft", "energy_above_hull_meV_per_atom": 2, "magnetic_order": "none"}, "notes_on_the_results": {"notes": ["Without the coupling, neither edge is a threefold level that lies clear of the other bands, so no split-off energy is given.", "Spins at the valence edge: the band's two branches lie 15 meV apart. The edge lies 0.164 Å⁻¹ from the zone-boundary point k = (−0.5, 0.5, 0.5), where time reversal makes them meet, and 27 meV higher than the band there. That is more than the splitting, so the edge has been moved by something else, and no linear coefficient describes it. Close to that point the band's branches part by 2αk, with α of 0.08 eV Å roughly along [0 2 3], 0.06 roughly along [3 3 1], and next to nothing at right angles to both, which doesn't count as the edge's.", "Spins at the conduction edge: the band's two branches lie within 1 meV of each other. Near Γ they have no splitting that is linear in k, or one with a coefficient under 0.05 eV Å. The fit gives about 0.049, which is too small to be resolved here."]}, "run_times": {"this_property": ["r²SCAN+SOC single point with band energies (40 atoms, 3×3×3 k-mesh, with a search for the band edges over many further k-points): 5.5 min on 16 vCPUs (AMD EPYC)."]}}